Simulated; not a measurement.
{"formula": "Y3CuZn3", "space_group": "C2/m", "property": "optical response and colour of a metal", "method": {"name": "r²SCAN", "program": "dft", "known_error": "In our tests on 21 metals, its reflectance near 633 nm missed the measured one by 4 percentage points in the median, but by 19 to 28 in copper, TiN and AuAl₂, and in an earlier test by 38 in VN."}, "notes": ["The spectrum is that of independent particles, without local fields or spin–orbit coupling. The free electrons' damping isn't calculated, but taken as 0.1 eV. The transitions between bands are smeared by 0.1 eV, and their lifetimes, which would smooth peaks and dips, are left out.", "A reflectance is a flat surface's at normal incidence, and the colour is that of its mirror reflection in daylight. They and ε are means over polarisations. The film is free-standing and has that mean ε, and the sunlight is AM1.5G. The sphere is far smaller than the wavelength, and a value for a range is a mean over photon energy.", "The lowest plasmon is taken as the first energy at which ε₁ rises through zero with an ε₂ under 2, or under 5 if that zero is sharp. The strongest peak of energy loss can lie far higher. Over 8 eV ε₁ often grazes zero, so the plasmon can be many eV wide, and another zero could have counted. Its energy hasn't been tested against measurement."], "structure": {"cell": {"a": 9.876, "b": 4.421, "c": 14.535, "beta": 109.22}, "sites": [["Y", "4i", 0.041, 0, 0.3872], ["Y", "4i", 0.1074, 0, 0.9236], ["Y", "4i", 0.2596, 0, 0.2314], ["Cu", "4i", 0.2503, 0, 0.6024], ["Zn", "4i", 0.3642, 0, 0.4558], ["Zn", "4i", 0.3995, 0, 0.9207], ["Zn", "4i", 0.4436, 0, 0.7619]], "relaxed_in": "r²SCAN", "starting_structure": "a calculated one from the Alexandria database"}, "values": {"unscreened_plasma_energy_of_free_electrons_eV": 2.51, "least_unscreened_plasma_energy_over_polarisations_eV": 1.97, "polarisation_of_plasmon_and_onset": "in the direction in which the crystal conducts best", "lowest_plasmon_eV": 12.74, "interband_onset_eV": null, "reflectance_percent": {"450 nm": 47, "550 nm": 57, "633 nm": 60, "650 nm": 60}, "permittivity_at_633_nm": {"ε1": -8.0, "ε2": 15}, "interband_ε2": {"0.5 eV": 97, "0.75 eV": 59, "1 eV": 43, "1.25 eV": 30, "1.5 eV": 23, "2 eV": 15, "3 eV": 6.6, "5 eV": 4.6}, "plasmonic_quality_−ε1/ε2_at_633_nm": 0.52, "colour_CIELAB": {"L*": 80, "a*": 0, "b*": 10, "C*": 10}, "sunlight_absorbed_by_an_opaque_piece_percent": 38, "daylight_through_a_10_nm_film_percent": 34, "width_of_hyperbolic_range_eV": 0.0, "absorption_of_a_small_sphere_in_water_um2_per_um3": {"400 to 700 nm": 26, "700 to 1350 nm": 5.7}, "mean_interband_ε2_from_800_to_2500_nm": 46}, "ground_state": {"method": "r²SCAN", "program": "dft", "energy_above_hull_meV_per_atom": 38, "magnetic_order": "none"}, "notes_on_the_results": {"notes": ["The free electrons' plasma energy is 2.51 eV (3.0 along b, 2.4 at 28° from a and 2.0 at 47° from c). The plasmon is given for light polarised in the direction in which the crystal conducts best. That polarisation's ε₁ first rises through zero at 2.86 eV, but with an ε₂ of 6.0 that is too damped to count as a plasmon. The lowest zero that is sharp, or has little loss, is the plasmon at 12.74 eV.", "Up to 8 eV, the mean ε₂ of the transitions between bands has local peaks of 8.0 at 4.0 eV and 6.8 at 6.3 eV. For light polarised in the direction in which the crystal conducts best, the ε₂ of the transitions between bands is already over 1 at 0.3 eV, the lowest energy that is looked at, so no onset is given. A clear window, in which it stays under 1 just above the plasmon, is looked for only where the plasmon lies under 5 eV.", "At 633 nm, by axis, ε is −14 + 25i at 3° from a, −6.5 + 12i along b and −3.4 + 10i nearly perpendicular to the ab plane. Depending on the polarisation, the reflectance runs from 51 to 69%, a contrast of 18 points.", "Between 0.5 and 5 eV, a small sphere of it in water absorbs with its most prominent peak at 4.88 eV, where its cross-section for each volume is 93 μm² per μm³ and ε is −2.0 + 3.2i for the polarisation that absorbs most. The sphere's plasmon needs ε₁ near −3.5 and a small ε₂.", "From 2.72 eV to 4.58 eV, ε₁ is negative for one polarisation and positive for another, and that is the widest of several such stretches. But to count as hyperbolic it has to be larger in size than ε₂ in both, and no such range is 0.05 eV wide. Within that stretch it comes nearest at 3.48 eV, where ε is −3.6 + 6.9i at 3° from a and 2.4 + 6.4i along b."]}, "run_times": {"this_property": ["r²SCAN single point with independent-particle optics (14 atoms, 225 k-points, 204 bands, k·p interpolation between the k-points): 62 s on 16 vCPUs (AMD EPYC)."]}}